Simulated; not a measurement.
{"series": "A film of a wurtzite-type crystal (0001), 8 cation planes thick, at the polar bulk's lattice, between B-ended ZrB₂(0001) electrodes", "what_changes": "the film", "about": "These values are gathered from the members' own records, and the series may have further members that aren't given here. A pair of members is compared in the methods that have both. The methods disagree on it if two put it in opposite orders, each by more than any stated margin, and it's otherwise too close to tell if one is within that margin. Signs are counted likewise. A percentage is null where the mean size is within the margin. Agreement between methods doesn't show that they're right.", "quantities": [{"quantity": "the electron barrier at the top electrode, with the polarisation pointing towards it, with HSE06's band edges, in eV", "methods_and_checks": ["Each is a shorted, periodic stack at 0 K, relaxed in r²SCAN+rVV10 in VASP from one domain, with interfaces that the learned potential PET-MAD proposed. The other methods are single points on that structure. The electrodes are strained onto the film, by amounts and in cells that can differ between members. An alloy is one ordered arrangement. A stack with an electrode of pure Fe, Co or Ni has collinear spin, and any other has no spin, even if it's magnetic. A barrier is the distance from the Fermi level to the film's band edge, extrapolated to its outermost cations along the straight line of the electrostatic potential at its middle's atoms, whose slope is the field. In a polar (001) fluorite that line is fitted with a tail from each face, which falls to 31% a plane, so its field is the one that the middle would have without the faces' distortions. The values with HSE06's edges are r²SCAN+rVV10's, moved by HSE06's shift of the edge in the film's bulk, so for one bulk their changes are r²SCAN+rVV10's own. These ideal interfaces miss our marks against measured ones, which are rough, oxidised and full of defects. Our 52 barriers with HSE06's edges are a mean of 0.6 eV (28%) off, counting three that we couldn't calculate as wholly wrong, and their changes between electrodes 0.47 eV (94%), with 71% of signs right. In GaN the Fermi level always came out too near the valence band, by up to 1.2 eV. In our own tests, HSE06 in the whole stack differed from its edges alone by a mean of 0.15 eV, and by up to 0.7 (25%). An electrode twice as thick moved two stacks' barriers by up to 0.07 eV (3%), and Quantum ESPRESSO matched VASP's PBEsol barriers to a mean of 0.01 eV (under 1%). Faces of nearly the same energy can have very different barriers, and the search can miss a lower one. Between HfO₂, Hf₀.₅Zr₀.₅O₂ and ZrO₂ on one electrode, beyond the usual shift between those films, 30% of the barriers differed by over 0.25 eV (14% of their mean), and the worst by 2.5 eV, which can reverse the change on switching. So such a difference may come from the face that was found, and not from the film or electrode."], "members": [{"member": "AlN", "note": "Its cell has 8 Å², with an electrode strained by up to 2%. It has doubts on the k-mesh.", "HSE06's edges on r²SCAN+rVV10's line-up": 3.59}, {"member": "Al₀.₆₇Sc₀.₃₃N", "note": "Its cell has 28 Å², with an electrode strained by up to 3%. It has doubts on the k-mesh.", "HSE06's edges on r²SCAN+rVV10's line-up": 2.66}, {"member": "Al₀.₇₅Sc₀.₂₅N", "note": "Its cell has 36 Å², with an electrode strained by up to 2%.", "HSE06's edges on r²SCAN+rVV10's line-up": 3.22}, {"member": "Al₀.₇₅Y₀.₂₅N", "note": "Its cell has 37 Å², with an electrode strained by up to 6%.", "HSE06's edges on r²SCAN+rVV10's line-up": 2.15}, {"member": "GaN", "note": "Its cell has 9 Å², with an electrode strained by up to 1%. It has doubts on the k-mesh and carriers that may spill into the film in r²SCAN+rVV10.", "HSE06's edges on r²SCAN+rVV10's line-up": 1.8}, {"member": "Ga₀.₆₇Sc₀.₃₃N", "note": "Its cell has 28 Å², with an electrode strained by up to 4%. It has doubts on the k-mesh.", "HSE06's edges on r²SCAN+rVV10's line-up": 2.6}, {"member": "Zn₀.₆₇Mg₀.₃₃O", "note": "Its cell has 27 Å², with an electrode strained by up to 2%. ", "HSE06's edges on r²SCAN+rVV10's line-up": 1.5}]}, {"quantity": "the electron barrier at the top electrode, with the polarisation pointing towards it, in eV", "methods_and_checks": ["Each is a shorted, periodic stack at 0 K, relaxed in r²SCAN+rVV10 in VASP from one domain, with interfaces that the learned potential PET-MAD proposed. The other methods are single points on that structure. The electrodes are strained onto the film, by amounts and in cells that can differ between members. An alloy is one ordered arrangement. A stack with an electrode of pure Fe, Co or Ni has collinear spin, and any other has no spin, even if it's magnetic. A barrier is the distance from the Fermi level to the film's band edge, extrapolated to its outermost cations along the straight line of the electrostatic potential at its middle's atoms, whose slope is the field. In a polar (001) fluorite that line is fitted with a tail from each face, which falls to 31% a plane, so its field is the one that the middle would have without the faces' distortions. These ideal interfaces miss our marks against measured ones, which are rough, oxidised and full of defects. Our 52 barriers with HSE06's edges are a mean of 0.6 eV (28%) off, counting three that we couldn't calculate as wholly wrong, and their changes between electrodes 0.47 eV (94%), with 71% of signs right. In GaN the Fermi level always came out too near the valence band, by up to 1.2 eV. In our own tests, HSE06 in the whole stack differed from its edges alone by a mean of 0.15 eV, and by up to 0.7 (25%). An electrode twice as thick moved two stacks' barriers by up to 0.07 eV (3%), and Quantum ESPRESSO matched VASP's PBEsol barriers to a mean of 0.01 eV (under 1%). Faces of nearly the same energy can have very different barriers, and the search can miss a lower one. Between HfO₂, Hf₀.₅Zr₀.₅O₂ and ZrO₂ on one electrode, beyond the usual shift between those films, 30% of the barriers differed by over 0.25 eV (14% of their mean), and the worst by 2.5 eV, which can reverse the change on switching. So such a difference may come from the face that was found, and not from the film or electrode."], "members": [{"member": "AlN", "note": "Its cell has 8 Å², with an electrode strained by up to 2%. It has doubts on the k-mesh.", "r²SCAN+rVV10": 3.5, "PBEsol": 3.0, "LDA": 3.08, "RPBE": 3.1, "TASK": 4.4}, {"member": "Al₀.₆₇Sc₀.₃₃N", "note": "Its cell has 28 Å², with an electrode strained by up to 3%. It has doubts on the k-mesh.", "r²SCAN+rVV10": 2.32, "PBEsol": 2.02, "LDA": 1.96, "RPBE": 2.14, "TASK": 2.77}, {"member": "Al₀.₇₅Sc₀.₂₅N", "note": "Its cell has 36 Å², with an electrode strained by up to 2%.", "r²SCAN+rVV10": 2.89, "PBEsol": 2.55, "LDA": 2.48, "RPBE": 2.68, "TASK": 3.35}, {"member": "Al₀.₇₅Y₀.₂₅N", "note": "Its cell has 37 Å², with an electrode strained by up to 6%.", "r²SCAN+rVV10": 2.06, "PBEsol": 1.68, "LDA": 1.73, "RPBE": 1.79, "TASK": 2.88}, {"member": "GaN", "note": "Its cell has 9 Å², with an electrode strained by up to 1%. It has doubts on the k-mesh and carriers that may spill into the film in r²SCAN+rVV10.", "r²SCAN+rVV10": 1.42, "PBEsol": 1.16, "LDA": 1.21, "RPBE": 1.24}, {"member": "Ga₀.₆₇Sc₀.₃₃N", "note": "Its cell has 28 Å², with an electrode strained by up to 4%. It has doubts on the k-mesh.", "r²SCAN+rVV10": 2.27, "PBEsol": 1.96, "LDA": 1.99, "RPBE": 2.08}, {"member": "Zn₀.₆₇Mg₀.₃₃O", "note": "Its cell has 27 Å², with an electrode strained by up to 2%. ", "r²SCAN+rVV10": 1.11, "PBEsol": 0.78, "LDA": 0.78, "RPBE": 0.97}], "agreement": {"margin": 0.05, "all methods": {"on_each_member's_sign": {"agree": 7, "disagree": 0}, "on_each_pair's_order": {"agree": 19, "disagree": 1, "too_close_to_tell": 1}}, "PBEsol against r²SCAN+rVV10": {"on_each_member's_sign": {"agree": 7, "disagree": 0}, "on_each_pair's_order": {"agree": 20, "disagree": 0, "too_close_to_tell": 1}, "mean_difference": -0.346, "mean_absolute_difference_as_percent_of_the_mean_size": 15.5, "mean_absolute_difference_in_changes_between_members_as_percent_of_their_mean_size": 8.8}, "LDA against r²SCAN+rVV10": {"on_each_member's_sign": {"agree": 7, "disagree": 0}, "on_each_pair's_order": {"agree": 20, "disagree": 0, "too_close_to_tell": 1}, "mean_difference": -0.334, "mean_absolute_difference_as_percent_of_the_mean_size": 15.0, "mean_absolute_difference_in_changes_between_members_as_percent_of_their_mean_size": 8.9}, "RPBE against r²SCAN+rVV10": {"on_each_member's_sign": {"agree": 7, "disagree": 0}, "on_each_pair's_order": {"agree": 20, "disagree": 0, "too_close_to_tell": 1}, "mean_difference": -0.224, "mean_absolute_difference_as_percent_of_the_mean_size": 10.1, "mean_absolute_difference_in_changes_between_members_as_percent_of_their_mean_size": 9.5}, "TASK against r²SCAN+rVV10": {"on_each_member's_sign": {"agree": 4, "disagree": 0}, "on_each_pair's_order": {"agree": 5, "disagree": 1}, "mean_difference": 0.658, "mean_absolute_difference_as_percent_of_the_mean_size": 24.4, "mean_absolute_difference_in_changes_between_members_as_percent_of_their_mean_size": 35.0}}}, {"quantity": "the electron barrier at the top electrode, with the polarisation pointing away from it, with HSE06's band edges, in eV", "methods_and_checks": ["Each is a shorted, periodic stack at 0 K, relaxed in r²SCAN+rVV10 in VASP from one domain, with interfaces that the learned potential PET-MAD proposed. The other methods are single points on that structure. The electrodes are strained onto the film, by amounts and in cells that can differ between members. An alloy is one ordered arrangement. A stack with an electrode of pure Fe, Co or Ni has collinear spin, and any other has no spin, even if it's magnetic. A barrier is the distance from the Fermi level to the film's band edge, extrapolated to its outermost cations along the straight line of the electrostatic potential at its middle's atoms, whose slope is the field. In a polar (001) fluorite that line is fitted with a tail from each face, which falls to 31% a plane, so its field is the one that the middle would have without the faces' distortions. The values with HSE06's edges are r²SCAN+rVV10's, moved by HSE06's shift of the edge in the film's bulk, so for one bulk their changes are r²SCAN+rVV10's own. These ideal interfaces miss our marks against measured ones, which are rough, oxidised and full of defects. Our 52 barriers with HSE06's edges are a mean of 0.6 eV (28%) off, counting three that we couldn't calculate as wholly wrong, and their changes between electrodes 0.47 eV (94%), with 71% of signs right. In GaN the Fermi level always came out too near the valence band, by up to 1.2 eV. In our own tests, HSE06 in the whole stack differed from its edges alone by a mean of 0.15 eV, and by up to 0.7 (25%). An electrode twice as thick moved two stacks' barriers by up to 0.07 eV (3%), and Quantum ESPRESSO matched VASP's PBEsol barriers to a mean of 0.01 eV (under 1%). Faces of nearly the same energy can have very different barriers, and the search can miss a lower one. Between HfO₂, Hf₀.₅Zr₀.₅O₂ and ZrO₂ on one electrode, beyond the usual shift between those films, 30% of the barriers differed by over 0.25 eV (14% of their mean), and the worst by 2.5 eV, which can reverse the change on switching. So such a difference may come from the face that was found, and not from the film or electrode."], "members": [{"member": "AlN", "note": "Its cell has 8 Å², with an electrode strained by up to 2%. It has doubts on the k-mesh.", "HSE06's edges on r²SCAN+rVV10's line-up": 2.19}, {"member": "Al₀.₆₇Sc₀.₃₃N", "note": "Its cell has 28 Å², with an electrode strained by up to 3%. It has doubts on the k-mesh.", "HSE06's edges on r²SCAN+rVV10's line-up": 1.55}, {"member": "Al₀.₇₅Sc₀.₂₅N", "note": "Its cell has 36 Å², with an electrode strained by up to 2%.", "HSE06's edges on r²SCAN+rVV10's line-up": 2.04}, {"member": "Al₀.₇₅Y₀.₂₅N", "note": "Its cell has 37 Å², with an electrode strained by up to 6%.", "HSE06's edges on r²SCAN+rVV10's line-up": 1.11}, {"member": "GaN", "note": "Its cell has 9 Å², with an electrode strained by up to 1%. It has doubts on the k-mesh and carriers that may spill into the film in r²SCAN+rVV10.", "HSE06's edges on r²SCAN+rVV10's line-up": 0.47}, {"member": "Ga₀.₆₇Sc₀.₃₃N", "note": "Its cell has 28 Å², with an electrode strained by up to 4%. It has doubts on the k-mesh.", "HSE06's edges on r²SCAN+rVV10's line-up": 1.6}, {"member": "Zn₀.₆₇Mg₀.₃₃O", "note": "Its cell has 27 Å², with an electrode strained by up to 2%. ", "HSE06's edges on r²SCAN+rVV10's line-up": -0.83}]}, {"quantity": "the electron barrier at the top electrode, with the polarisation pointing away from it, in eV", "methods_and_checks": ["Each is a shorted, periodic stack at 0 K, relaxed in r²SCAN+rVV10 in VASP from one domain, with interfaces that the learned potential PET-MAD proposed. The other methods are single points on that structure. The electrodes are strained onto the film, by amounts and in cells that can differ between members. An alloy is one ordered arrangement. A stack with an electrode of pure Fe, Co or Ni has collinear spin, and any other has no spin, even if it's magnetic. A barrier is the distance from the Fermi level to the film's band edge, extrapolated to its outermost cations along the straight line of the electrostatic potential at its middle's atoms, whose slope is the field. In a polar (001) fluorite that line is fitted with a tail from each face, which falls to 31% a plane, so its field is the one that the middle would have without the faces' distortions. These ideal interfaces miss our marks against measured ones, which are rough, oxidised and full of defects. Our 52 barriers with HSE06's edges are a mean of 0.6 eV (28%) off, counting three that we couldn't calculate as wholly wrong, and their changes between electrodes 0.47 eV (94%), with 71% of signs right. In GaN the Fermi level always came out too near the valence band, by up to 1.2 eV. In our own tests, HSE06 in the whole stack differed from its edges alone by a mean of 0.15 eV, and by up to 0.7 (25%). An electrode twice as thick moved two stacks' barriers by up to 0.07 eV (3%), and Quantum ESPRESSO matched VASP's PBEsol barriers to a mean of 0.01 eV (under 1%). Faces of nearly the same energy can have very different barriers, and the search can miss a lower one. Between HfO₂, Hf₀.₅Zr₀.₅O₂ and ZrO₂ on one electrode, beyond the usual shift between those films, 30% of the barriers differed by over 0.25 eV (14% of their mean), and the worst by 2.5 eV, which can reverse the change on switching. So such a difference may come from the face that was found, and not from the film or electrode."], "members": [{"member": "AlN", "note": "Its cell has 8 Å², with an electrode strained by up to 2%. It has doubts on the k-mesh.", "r²SCAN+rVV10": 2.1, "PBEsol": 1.68, "LDA": 1.79, "RPBE": 1.76, "TASK": 2.85}, {"member": "Al₀.₆₇Sc₀.₃₃N", "note": "Its cell has 28 Å², with an electrode strained by up to 3%. It has doubts on the k-mesh.", "r²SCAN+rVV10": 1.21, "LDA": 0.96, "TASK": 1.57}, {"member": "Al₀.₇₅Sc₀.₂₅N", "note": "Its cell has 36 Å², with an electrode strained by up to 2%.", "r²SCAN+rVV10": 1.71, "PBEsol": 1.43, "LDA": 1.4, "RPBE": 1.55, "TASK": 2.06}, {"member": "Al₀.₇₅Y₀.₂₅N", "note": "Its cell has 37 Å², with an electrode strained by up to 6%.", "r²SCAN+rVV10": 1.01, "PBEsol": 0.72, "LDA": 0.79, "RPBE": 0.81, "TASK": 1.72}, {"member": "GaN", "note": "Its cell has 9 Å², with an electrode strained by up to 1%. It has doubts on the k-mesh and carriers that may spill into the film in r²SCAN+rVV10.", "r²SCAN+rVV10": 0.1, "PBEsol": -0.08, "LDA": -0.01, "RPBE": -0.01}, {"member": "Ga₀.₆₇Sc₀.₃₃N", "note": "Its cell has 28 Å², with an electrode strained by up to 4%. It has doubts on the k-mesh.", "r²SCAN+rVV10": 1.27, "PBEsol": 1.07, "LDA": 1.13, "RPBE": 1.17}, {"member": "Zn₀.₆₇Mg₀.₃₃O", "note": "Its cell has 27 Å², with an electrode strained by up to 2%. ", "r²SCAN+rVV10": -1.22, "PBEsol": -1.16, "LDA": -1.14, "RPBE": -1.17}]}, {"quantity": "the upward polarisation in the film's middle, as a share of the bulk's at the same strain, after relaxing from the upward state", "methods_and_checks": ["Each is a shorted, periodic stack at 0 K, relaxed in r²SCAN+rVV10 in VASP from one domain, with interfaces that the learned potential PET-MAD proposed. The other methods are single points on that structure. The electrodes are strained onto the film, by amounts and in cells that can differ between members. An alloy is one ordered arrangement. A stack with an electrode of pure Fe, Co or Ni has collinear spin, and any other has no spin, even if it's magnetic. The barriers' changes on switching also miss our mark. Eight are a mean of 0.7 eV (130%) from measured ones, which is worse than guessing no change. SrRuO₃'s screening length on BaTiO₃ is 2.1 and 3.4 times two measured ones. An electrode twice as thick moved two stacks' changes by 0.05 eV (14 and 10%). Faces of nearly the same energy can have very different barriers, and the search can miss a lower one. Between HfO₂, Hf₀.₅Zr₀.₅O₂ and ZrO₂ on one electrode, beyond the usual shift between those films, 30% of the barriers differed by over 0.25 eV (14% of their mean), and the worst by 2.5 eV, which can reverse the change on switching. So such a difference may come from the face that was found, and not from the film or electrode."], "members": [{"member": "AlN", "note": "Its cell has 8 Å², with an electrode strained by up to 2%. It has doubts on the k-mesh.", "r²SCAN+rVV10": 1.02}, {"member": "Al₀.₆₇Sc₀.₃₃N", "note": "Its cell has 28 Å², with an electrode strained by up to 3%. It has doubts on the k-mesh.", "r²SCAN+rVV10": 1.07}, {"member": "Al₀.₇₅Sc₀.₂₅N", "note": "Its cell has 36 Å², with an electrode strained by up to 2%."}, {"member": "Al₀.₇₅Y₀.₂₅N", "note": "Its cell has 37 Å², with an electrode strained by up to 6%."}, {"member": "GaN", "note": "Its cell has 9 Å², with an electrode strained by up to 1%. It has doubts on the k-mesh and carriers that may spill into the film in r²SCAN+rVV10.", "r²SCAN+rVV10": 1.02}, {"member": "Ga₀.₆₇Sc₀.₃₃N", "note": "Its cell has 28 Å², with an electrode strained by up to 4%. It has doubts on the k-mesh."}, {"member": "Zn₀.₆₇Mg₀.₃₃O", "note": "Its cell has 27 Å², with an electrode strained by up to 2%. ", "r²SCAN+rVV10": 1.07}]}, {"quantity": "the top electrode's electron barrier with the polarisation pointing away from it, less that with it pointing towards it, in eV", "methods_and_checks": ["Each is a shorted, periodic stack at 0 K, relaxed in r²SCAN+rVV10 in VASP from one domain, with interfaces that the learned potential PET-MAD proposed. The other methods are single points on that structure. The electrodes are strained onto the film, by amounts and in cells that can differ between members. An alloy is one ordered arrangement. A stack with an electrode of pure Fe, Co or Ni has collinear spin, and any other has no spin, even if it's magnetic. A barrier is the distance from the Fermi level to the film's band edge, extrapolated to its outermost cations along the straight line of the electrostatic potential at its middle's atoms, whose slope is the field. In a polar (001) fluorite that line is fitted with a tail from each face, which falls to 31% a plane, so its field is the one that the middle would have without the faces' distortions. A cubic electrode on a perovskite starts from one registry in both polarities, and otherwise each polarity has its own lowest interfaces. A change in their bonding can outweigh the imperfect screening, and reverse the sign. The barriers' changes on switching also miss our mark. Eight are a mean of 0.7 eV (130%) from measured ones, which is worse than guessing no change. SrRuO₃'s screening length on BaTiO₃ is 2.1 and 3.4 times two measured ones. An electrode twice as thick moved two stacks' changes by 0.05 eV (14 and 10%). Faces of nearly the same energy can have very different barriers, and the search can miss a lower one. Between HfO₂, Hf₀.₅Zr₀.₅O₂ and ZrO₂ on one electrode, beyond the usual shift between those films, 30% of the barriers differed by over 0.25 eV (14% of their mean), and the worst by 2.5 eV, which can reverse the change on switching. So such a difference may come from the face that was found, and not from the film or electrode."], "members": [{"member": "AlN", "note": "Its cell has 8 Å², with an electrode strained by up to 2%. It has doubts on the k-mesh.", "r²SCAN+rVV10": -1.4, "PBEsol": -1.33, "LDA": -1.29, "RPBE": -1.34, "TASK": -1.54}, {"member": "Al₀.₆₇Sc₀.₃₃N", "note": "Its cell has 28 Å², with an electrode strained by up to 3%. It has doubts on the k-mesh."}, {"member": "Al₀.₇₅Sc₀.₂₅N", "note": "Its cell has 36 Å², with an electrode strained by up to 2%.", "r²SCAN+rVV10": -1.18, "PBEsol": -1.11, "LDA": -1.08, "RPBE": -1.12, "TASK": -1.28}, {"member": "Al₀.₇₅Y₀.₂₅N", "note": "Its cell has 37 Å², with an electrode strained by up to 6%.", "r²SCAN+rVV10": -1.05, "PBEsol": -0.96, "LDA": -0.94, "RPBE": -0.98, "TASK": -1.16}, {"member": "GaN", "note": "Its cell has 9 Å², with an electrode strained by up to 1%. It has doubts on the k-mesh and carriers that may spill into the film in r²SCAN+rVV10.", "r²SCAN+rVV10": -1.33, "PBEsol": -1.23, "LDA": -1.22, "RPBE": -1.25}, {"member": "Ga₀.₆₇Sc₀.₃₃N", "note": "Its cell has 28 Å², with an electrode strained by up to 4%. It has doubts on the k-mesh.", "PBEsol": -0.89, "LDA": -0.86, "RPBE": -0.91}, {"member": "Zn₀.₆₇Mg₀.₃₃O", "note": "Its cell has 27 Å², with an electrode strained by up to 2%. ", "r²SCAN+rVV10": -2.33, "PBEsol": -1.94, "LDA": -1.92, "RPBE": -2.15}]}, {"quantity": "the top electrode's effective screening length, in Å", "methods_and_checks": ["Each is a shorted, periodic stack at 0 K, relaxed in r²SCAN+rVV10 in VASP from one domain, with interfaces that the learned potential PET-MAD proposed. The other methods are single points on that structure. The electrodes are strained onto the film, by amounts and in cells that can differ between members. An alloy is one ordered arrangement. A stack with an electrode of pure Fe, Co or Ni has collinear spin, and any other has no spin, even if it's magnetic. A barrier is the distance from the Fermi level to the film's band edge, extrapolated to its outermost cations along the straight line of the electrostatic potential at its middle's atoms, whose slope is the field. In a polar (001) fluorite that line is fitted with a tail from each face, which falls to 31% a plane, so its field is the one that the middle would have without the faces' distortions. The effective screening length is ε₀ times the barrier's change on switching, over the displacement field's. A cubic electrode on a perovskite starts from one registry in both polarities, and otherwise each polarity has its own lowest interfaces. A change in their bonding can outweigh the imperfect screening, and reverse the sign. The barriers' changes on switching also miss our mark. Eight are a mean of 0.7 eV (130%) from measured ones, which is worse than guessing no change. SrRuO₃'s screening length on BaTiO₃ is 2.1 and 3.4 times two measured ones. An electrode twice as thick moved two stacks' changes by 0.05 eV (14 and 10%). Faces of nearly the same energy can have very different barriers, and the search can miss a lower one. Between HfO₂, Hf₀.₅Zr₀.₅O₂ and ZrO₂ on one electrode, beyond the usual shift between those films, 30% of the barriers differed by over 0.25 eV (14% of their mean), and the worst by 2.5 eV, which can reverse the change on switching. So such a difference may come from the face that was found, and not from the film or electrode."], "members": [{"member": "AlN", "note": "Its cell has 8 Å², with an electrode strained by up to 2%. It has doubts on the k-mesh.", "r²SCAN+rVV10": -0.044}, {"member": "Al₀.₆₇Sc₀.₃₃N", "note": "Its cell has 28 Å², with an electrode strained by up to 3%. It has doubts on the k-mesh."}, {"member": "Al₀.₇₅Sc₀.₂₅N", "note": "Its cell has 36 Å², with an electrode strained by up to 2%."}, {"member": "Al₀.₇₅Y₀.₂₅N", "note": "Its cell has 37 Å², with an electrode strained by up to 6%.", "r²SCAN+rVV10": -0.038}, {"member": "GaN", "note": "Its cell has 9 Å², with an electrode strained by up to 1%. It has doubts on the k-mesh and carriers that may spill into the film in r²SCAN+rVV10."}, {"member": "Ga₀.₆₇Sc₀.₃₃N", "note": "Its cell has 28 Å², with an electrode strained by up to 4%. It has doubts on the k-mesh.", "r²SCAN+rVV10": -0.036}, {"member": "Zn₀.₆₇Mg₀.₃₃O", "note": "Its cell has 27 Å², with an electrode strained by up to 2%. ", "r²SCAN+rVV10": -0.111}]}, {"quantity": "the field along the polarisation, in MV/cm", "methods_and_checks": ["Each is a shorted, periodic stack at 0 K, relaxed in r²SCAN+rVV10 in VASP from one domain, with interfaces that the learned potential PET-MAD proposed. The other methods are single points on that structure. The electrodes are strained onto the film, by amounts and in cells that can differ between members. An alloy is one ordered arrangement. A stack with an electrode of pure Fe, Co or Ni has collinear spin, and any other has no spin, even if it's magnetic. A barrier is the distance from the Fermi level to the film's band edge, extrapolated to its outermost cations along the straight line of the electrostatic potential at its middle's atoms, whose slope is the field. In a polar (001) fluorite that line is fitted with a tail from each face, which falls to 31% a plane, so its field is the one that the middle would have without the faces' distortions. A cubic electrode on a perovskite starts from one registry in both polarities, and otherwise each polarity has its own lowest interfaces. A change in their bonding can outweigh the imperfect screening, and reverse the sign. The barriers' changes on switching also miss our mark. Eight are a mean of 0.7 eV (130%) from measured ones, which is worse than guessing no change. SrRuO₃'s screening length on BaTiO₃ is 2.1 and 3.4 times two measured ones. An electrode twice as thick moved two stacks' changes by 0.05 eV (14 and 10%). Faces of nearly the same energy can have very different barriers, and the search can miss a lower one. Between HfO₂, Hf₀.₅Zr₀.₅O₂ and ZrO₂ on one electrode, beyond the usual shift between those films, 30% of the barriers differed by over 0.25 eV (14% of their mean), and the worst by 2.5 eV, which can reverse the change on switching. So such a difference may come from the face that was found, and not from the film or electrode."], "members": [{"member": "AlN", "note": "Its cell has 8 Å², with an electrode strained by up to 2%. It has doubts on the k-mesh.", "r²SCAN+rVV10": 8.0, "PBEsol": 7.6, "LDA": 7.42, "RPBE": 7.69, "TASK": 8.84}, {"member": "Al₀.₆₇Sc₀.₃₃N", "note": "Its cell has 28 Å², with an electrode strained by up to 3%. It has doubts on the k-mesh."}, {"member": "Al₀.₇₅Sc₀.₂₅N", "note": "Its cell has 36 Å², with an electrode strained by up to 2%.", "r²SCAN+rVV10": 6.72, "PBEsol": 6.31, "LDA": 6.13, "RPBE": 6.37, "TASK": 7.28}, {"member": "Al₀.₇₅Y₀.₂₅N", "note": "Its cell has 37 Å², with an electrode strained by up to 6%.", "r²SCAN+rVV10": 5.8, "PBEsol": 5.34, "LDA": 5.22, "RPBE": 5.43, "TASK": 6.44}, {"member": "GaN", "note": "Its cell has 9 Å², with an electrode strained by up to 1%. It has doubts on the k-mesh and carriers that may spill into the film in r²SCAN+rVV10.", "r²SCAN+rVV10": 7.3, "PBEsol": 6.79, "LDA": 6.7, "RPBE": 6.9}, {"member": "Ga₀.₆₇Sc₀.₃₃N", "note": "Its cell has 28 Å², with an electrode strained by up to 4%. It has doubts on the k-mesh.", "r²SCAN+rVV10": 5.45, "PBEsol": 4.89, "LDA": 4.75, "RPBE": 4.99}, {"member": "Zn₀.₆₇Mg₀.₃₃O", "note": "Its cell has 27 Å², with an electrode strained by up to 2%. ", "r²SCAN+rVV10": 12.72, "PBEsol": 10.6, "LDA": 10.49, "RPBE": 11.75}]}, {"quantity": "the electron barrier with the polarisation pointing away from the electrode, where HSE06 was also run in the whole stack, in eV", "methods_and_checks": ["Each is a shorted, periodic stack at 0 K, relaxed in r²SCAN+rVV10 in VASP from one domain, with interfaces that the learned potential PET-MAD proposed. The other methods are single points on that structure. The electrodes are strained onto the film, by amounts and in cells that can differ between members. An alloy is one ordered arrangement. A stack with an electrode of pure Fe, Co or Ni has collinear spin, and any other has no spin, even if it's magnetic. A barrier is the distance from the Fermi level to the film's band edge, extrapolated to its outermost cations along the straight line of the electrostatic potential at its middle's atoms, whose slope is the field. In a polar (001) fluorite that line is fitted with a tail from each face, which falls to 31% a plane, so its field is the one that the middle would have without the faces' distortions. The values with HSE06's edges are r²SCAN+rVV10's, moved by HSE06's shift of the edge in the film's bulk, so for one bulk their changes are r²SCAN+rVV10's own. These ideal interfaces miss our marks against measured ones, which are rough, oxidised and full of defects. Our 52 barriers with HSE06's edges are a mean of 0.6 eV (28%) off, counting three that we couldn't calculate as wholly wrong, and their changes between electrodes 0.47 eV (94%), with 71% of signs right. In GaN the Fermi level always came out too near the valence band, by up to 1.2 eV. In our own tests, HSE06 in the whole stack differed from its edges alone by a mean of 0.15 eV, and by up to 0.7 (25%). An electrode twice as thick moved two stacks' barriers by up to 0.07 eV (3%), and Quantum ESPRESSO matched VASP's PBEsol barriers to a mean of 0.01 eV (under 1%). Faces of nearly the same energy can have very different barriers, and the search can miss a lower one. Between HfO₂, Hf₀.₅Zr₀.₅O₂ and ZrO₂ on one electrode, beyond the usual shift between those films, 30% of the barriers differed by over 0.25 eV (14% of their mean), and the worst by 2.5 eV, which can reverse the change on switching. So such a difference may come from the face that was found, and not from the film or electrode."], "members": [{"member": "AlN", "note": "Its cell has 8 Å², with an electrode strained by up to 2%. It has doubts on the k-mesh.", "HSE06's edges on r²SCAN+rVV10's line-up": 2.19, "HSE06 in the whole stack": 2.38}, {"member": "Al₀.₆₇Sc₀.₃₃N", "note": "Its cell has 28 Å², with an electrode strained by up to 3%. It has doubts on the k-mesh.", "HSE06's edges on r²SCAN+rVV10's line-up": 1.55, "HSE06 in the whole stack": 1.64}], "agreement": {"margin": 0.05, "HSE06 in the whole stack against HSE06's edges on r²SCAN+rVV10's line-up": {"on_each_member's_sign": {"agree": 2, "disagree": 0}, "on_each_pair's_order": {"agree": 1, "disagree": 0}, "mean_difference": 0.14, "mean_absolute_difference_as_percent_of_the_mean_size": 7.5, "mean_absolute_difference_in_changes_between_members_as_percent_of_their_mean_size": 15.6}}}, {"quantity": "the electron barrier with the polarisation pointing towards the electrode, where HSE06 was also run in the whole stack, in eV", "methods_and_checks": ["Each is a shorted, periodic stack at 0 K, relaxed in r²SCAN+rVV10 in VASP from one domain, with interfaces that the learned potential PET-MAD proposed. The other methods are single points on that structure. The electrodes are strained onto the film, by amounts and in cells that can differ between members. An alloy is one ordered arrangement. A stack with an electrode of pure Fe, Co or Ni has collinear spin, and any other has no spin, even if it's magnetic. A barrier is the distance from the Fermi level to the film's band edge, extrapolated to its outermost cations along the straight line of the electrostatic potential at its middle's atoms, whose slope is the field. In a polar (001) fluorite that line is fitted with a tail from each face, which falls to 31% a plane, so its field is the one that the middle would have without the faces' distortions. The values with HSE06's edges are r²SCAN+rVV10's, moved by HSE06's shift of the edge in the film's bulk, so for one bulk their changes are r²SCAN+rVV10's own. These ideal interfaces miss our marks against measured ones, which are rough, oxidised and full of defects. Our 52 barriers with HSE06's edges are a mean of 0.6 eV (28%) off, counting three that we couldn't calculate as wholly wrong, and their changes between electrodes 0.47 eV (94%), with 71% of signs right. In GaN the Fermi level always came out too near the valence band, by up to 1.2 eV. In our own tests, HSE06 in the whole stack differed from its edges alone by a mean of 0.15 eV, and by up to 0.7 (25%). An electrode twice as thick moved two stacks' barriers by up to 0.07 eV (3%), and Quantum ESPRESSO matched VASP's PBEsol barriers to a mean of 0.01 eV (under 1%). Faces of nearly the same energy can have very different barriers, and the search can miss a lower one. Between HfO₂, Hf₀.₅Zr₀.₅O₂ and ZrO₂ on one electrode, beyond the usual shift between those films, 30% of the barriers differed by over 0.25 eV (14% of their mean), and the worst by 2.5 eV, which can reverse the change on switching. So such a difference may come from the face that was found, and not from the film or electrode."], "members": [{"member": "AlN", "note": "Its cell has 8 Å², with an electrode strained by up to 2%. It has doubts on the k-mesh.", "HSE06's edges on r²SCAN+rVV10's line-up": 3.59, "HSE06 in the whole stack": 3.72}, {"member": "Al₀.₆₇Sc₀.₃₃N", "note": "Its cell has 28 Å², with an electrode strained by up to 3%. It has doubts on the k-mesh.", "HSE06's edges on r²SCAN+rVV10's line-up": 2.66, "HSE06 in the whole stack": 2.76}], "agreement": {"margin": 0.05, "HSE06 in the whole stack against HSE06's edges on r²SCAN+rVV10's line-up": {"on_each_member's_sign": {"agree": 2, "disagree": 0}, "on_each_pair's_order": {"agree": 1, "disagree": 0}, "mean_difference": 0.115, "mean_absolute_difference_as_percent_of_the_mean_size": 3.7, "mean_absolute_difference_in_changes_between_members_as_percent_of_their_mean_size": 3.2}}}]}